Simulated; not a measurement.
{"formula": "ZnSe", "crystal": "ZnSe", "space_group": "F-43m", "property": "how much a point defect lowers the lattice thermal conductivity", "of": {"defect": "H between the atoms", "charge": 1, "unpaired_electrons": 0, "masses_amu": {"H": 1.0}, "1e20_per_cm3_as_percent_of_the_atoms": 0.23}, "series": ["Defects between the atoms in ZnSe, at a charge of +1, as scatterers of heat", "H between the atoms in ZnSe, at each charge, as a scatterer of heat", "H between the atoms in different crystals, at a charge of +1, as a scatterer of heat"], "method": {"programs": "VASP 6.6.1 for the forces, phono3py 4.13 for three-phonon scattering and the Boltzmann equation, FourPhonon 1.3 for four-phonon scattering, and our own scripts for the sum over the three lowest branches, isotope scattering (by Tamura's formula), relaxations, force constants and T-matrix", "steps": ["The defect's spin and starting structure were taken from a separate search of ours in VASP, among several structures. By that search's energies in r²SCAN, set against HSE06's band edges, this is its stable charge for Fermi levels from 0 to 1.65 eV above the valence-band top, in a gap of 2.42 eV.", "It was relaxed in r²SCAN in supercells of 64 and 216 sites, and from r²SCAN's structure in HSE06 and in PBEsol in 64, each at that method's own lattice constants, in a uniform background charge. Since one k-point can distort a defect in the small supercell, r²SCAN relaxed it there with 4 symmetric ones, and the force that one alone then leaves was taken out of the other two methods' relaxations. Its distances and stretching constants are given for the large supercell in r²SCAN, and for the small one in the other two.", "In each of those, force constants were calculated for the guest and its first neighbours, and for any far-moved or spin-bearing atoms and their neighbours, by moves of ±0.02 Å, with symmetry used for equivalent atoms. In r²SCAN's small supercell that was done for the nearest 20 atoms, out to about the second neighbours, and every method takes the outer ones' part from there. HSE06 and PBEsol take the change from the small supercell to the large one from r²SCAN. Further out, to about 11 Å, the change in the force constants comes from the defect's strain and the pure crystal's third-order constants.", "Each phonon's rate of scattering is the T-matrix's, which holds to all orders for one defect in an endless crystal (after Mingo and others, 2010). It's averaged over the defect's orientations, multiplied by the concentration, and added to the phonon's other rates. A rate that is given for a frequency is a weighted mean over the phonons within about 12% of it, each scaled to it as the fourth power (or within about 20% and as the square, for the pure crystal's). So near a sharp resonance it can be far from the rate at that very frequency. Mass and bonds interfere, so their separate parts don't add up to the whole. A resonance here is a frequency at which one scattering channel's phase shift rises through an odd multiple of π/2, where that channel scatters as strongly as it can. It may be sharp or very broad, and is counted only if the shift goes on by at least 0.1π before it falls back. The shifts are found with the crystal's spectrum smoothed over about 0.2% of its highest frequency, so a resonance that needs a sharper feature of that spectrum, such as a flat band's edge, isn't counted. In 200 tests on coarser grids of frequencies and wavevectors, 96% gave the same result within 3%. In the others the lowest resonance moved by up to 60%, or was found on only one grid.", "The pure crystal was relaxed in each method, at 0 K and with no thermal expansion. HSE06's was relaxed in r²SCAN with the hybrid's change in the forces and stress added, as found in a supercell of 64 atoms.", "Its harmonic force constants come from moving each atom by ±0.02 Å, in r²SCAN in a supercell of 216 atoms. HSE06's and PBEsol's are those, plus the method's own difference from r²SCAN in 64 atoms. Each supercell has one k-point, away from Γ, and a cutoff of 420 eV. The dipoles' long-range part has VASP's Born charges in PBEsol, and the electronic permittivity in r²SCAN from our DFT code. It's multiplied by 1.04 in HSE06 and 0.86 in PBEsol, as fitted to their distant force constants.", "Its third- and fourth-order constants were fitted to the forces in small, randomly shaken supercells, in r²SCAN and in PBEsol. HSE06 has no fit of its own. It takes r²SCAN's, with the third order multiplied by 0.97, the ratio of the two methods' cubic forces in one shaken supercell.", "The conductivity is the lattice's alone, with three-phonon, four-phonon and natural isotope scattering, and is a mean over directions unless one is named. Relaxation times were summed over a mesh of 29,791 wavevectors, except in the three lowest branches, which our own script summed over 6,000 distinct ones that crowd towards Γ. There the three- and four-phonon rates are interpolated, with the three-phonon ones near Γ calculated on meshes two and four times as fine. For longer waves than were calculated, both are taken to fall as the square of the frequency. What the full solution of the Boltzmann equation adds to the relaxation times' result was taken from a mesh of 9,261 wavevectors, and the tunnelling between branches was added."], "known_error": "This method missed our pass mark against measurements at 300 K. For 11 impurities that give few free carriers, r²SCAN's added thermal resistivity is typically off by a factor of 1.6, either way, where the mark was 1.5. The worst three are off by 2.5 to 3, and the conductivity itself typically by 22%. Of 21 pairs of their samples that differ clearly, 15 are in the right order. A twelfth impurity gave no result. No interstitial is in that check. It's much worse for dopants that give free carriers. For five in Si, 3C-SiC and GaN, the measured added resistivity is typically four times r²SCAN's, and can be far more, probably because the carriers' own scattering is left out. So these values aren't those of a crystal with that many free carriers. The change in the force constants is cut off beyond the nearest atoms, in every method alike. Against r²SCAN's own forces for a frozen sound wave, on ten dopants, that put the bonds' part of the scattering off by about 10% in the middle of the acoustic band, and by a typical factor of 1.5 (2.7 at worst) at the lowest frequencies tested, either way. Against published calculations of 12 defects, r²SCAN's added resistivity is within 40% for nine. For three shallow dopants it's about two to four times smaller than theirs, which we haven't explained."}, "results": {"r²SCAN": {"mean_conductivity_at_300_K_without_free_carriers_W_per_m_K": {"pure": 18.6, "1e17 per cm³": 18.6, "1e18 per cm³": 18.4, "1e19 per cm³": 17.0, "1e20 per cm³": 11.3, "1e21 per cm³": 4.74}, "defects_per_cm3_that_lower_it_by": {"a tenth": 1.2e+19, "half": 1.8e+20}, "with_1e20_defects_per_cm3": {"fall_at_300_K_percent": 39, "added_thermal_resistivity_at_300_K_m_K_per_kW": 35, "conductivity_at_300_K_with_part_of_the_scattering_W_per_m_K": {"the change of the bonds alone, as if the guest had no mass": 11.4}, "other_conductivities_W_per_m_K": {"at 200 K": {"pure": 30.1, "with_defects": 15.5}, "at 400 K": {"pure": 13.2, "with_defects": 8.87}, "at 600 K": {"pure": 8.05, "with_defects": 6.1}, "with boundaries that limit free paths to 20 nm, at 300 K": {"pure": 4.23, "with_defects": 3.34}, "with boundaries that limit free paths to 100 nm, at 300 K": {"pure": 8.59, "with_defects": 5.7}, "with boundaries that limit free paths to 1000 nm, at 300 K": {"pure": 14.4, "with_defects": 8.37}}, "below_which_half_of_the_heat_is_carried_by_relaxation_times_at_300_K": {"frequency_THz": {"pure": 1.4}, "free_path_nm": {"pure": 110}}, "mean_scattering_rates_of_phonons_at_300_K_per_ns": {"0.5 THz": {"by_the_defects": 0.33, "by_their_bonds_alone": 0.33, "in_the_pure_crystal": 4.4}, "1 THz": {"by_the_defects": 16, "by_their_bonds_alone": 15, "in_the_pure_crystal": 9.2}, "1.5 THz": {"by_the_defects": 78, "by_their_bonds_alone": 78, "in_the_pure_crystal": 32}, "2 THz": {"by_the_defects": 49, "by_their_bonds_alone": 49, "in_the_pure_crystal": 72}}}, "lowest_resonance": {"frequency_THz": 2.9}, "the_guest's_neighbours": [{"to": "1 Se", "distance_Å": 1.48, "stretching_constant_eV_per_Å2": 18.7}, {"to": "1 Zn", "distance_Å": 2.09, "stretching_constant_eV_per_Å2": -0.2}, {"to": "3 Zn", "distance_Å": 3.18, "stretching_constant_eV_per_Å2": 0.2}, {"to": "3 Se", "distance_Å": 3.25, "stretching_constant_eV_per_Å2": 0.2}], "principal_stiffnesses_against_moving_that_atom_alone_eV_per_Å2": {"H": [0.4, 0.4, 19.4]}}, "HSE06": {"mean_conductivity_at_300_K_without_free_carriers_W_per_m_K": {"pure": 17.9, "1e17 per cm³": 17.8, "1e18 per cm³": 17.6, "1e19 per cm³": 15.9, "1e20 per cm³": 10.2, "1e21 per cm³": 4.05}, "defects_per_cm3_that_lower_it_by": {"a tenth": 9e+18, "half": 1.5e+20}, "with_1e20_defects_per_cm3": {"fall_at_300_K_percent": 43, "added_thermal_resistivity_at_300_K_m_K_per_kW": 42, "conductivity_at_300_K_with_part_of_the_scattering_W_per_m_K": {"the change of the bonds alone, as if the guest had no mass": 10.2}, "other_conductivities_W_per_m_K": {"at 200 K": {"pure": 29.0, "with_defects": 13.9}, "at 400 K": {"pure": 12.7, "with_defects": 8.08}, "at 600 K": {"pure": 7.69, "with_defects": 5.57}, "with boundaries that limit free paths to 20 nm, at 300 K": {"pure": 4.2, "with_defects": 3.25}, "with boundaries that limit free paths to 100 nm, at 300 K": {"pure": 8.48, "with_defects": 5.4}, "with boundaries that limit free paths to 1000 nm, at 300 K": {"pure": 14.0, "with_defects": 7.66}}, "below_which_half_of_the_heat_is_carried_by_relaxation_times_at_300_K": {"frequency_THz": {"pure": 1.5}, "free_path_nm": {"pure": 100}}, "mean_scattering_rates_of_phonons_at_300_K_per_ns": {"0.5 THz": {"by_the_defects": 0.52, "by_their_bonds_alone": 0.52, "in_the_pure_crystal": 4.5}, "1 THz": {"by_the_defects": 30, "by_their_bonds_alone": 28, "in_the_pure_crystal": 9.8}, "1.5 THz": {"by_the_defects": 79, "by_their_bonds_alone": 80, "in_the_pure_crystal": 32}, "2 THz": {"by_the_defects": 50, "by_their_bonds_alone": 50, "in_the_pure_crystal": 69}}}, "lowest_resonance": {"frequency_THz": 1.4}, "the_guest's_neighbours": [{"to": "1 Se", "distance_Å": 1.46, "stretching_constant_eV_per_Å2": 20.5}, {"to": "1 Zn", "distance_Å": 2.16, "stretching_constant_eV_per_Å2": 0.0}, {"to": "3 Zn", "distance_Å": 3.17, "stretching_constant_eV_per_Å2": 0.2}], "principal_stiffnesses_against_moving_that_atom_alone_eV_per_Å2": {"H": [0.5, 0.5, 21.1]}}, "PBEsol": {"mean_conductivity_at_300_K_without_free_carriers_W_per_m_K": {"pure": 18.7, "1e17 per cm³": 18.6, "1e18 per cm³": 18.3, "1e19 per cm³": 16.2, "1e20 per cm³": 10.6, "1e21 per cm³": 4.63}, "defects_per_cm3_that_lower_it_by": {"a tenth": 6.6e+18, "half": 1.5e+20}, "with_1e20_defects_per_cm3": {"fall_at_300_K_percent": 43, "added_thermal_resistivity_at_300_K_m_K_per_kW": 41, "conductivity_at_300_K_with_part_of_the_scattering_W_per_m_K": {"the change of the bonds alone, as if the guest had no mass": 10.6}, "other_conductivities_W_per_m_K": {"at 200 K": {"pure": 30.5, "with_defects": 14.7}, "at 400 K": {"pure": 13.2, "with_defects": 8.25}, "at 600 K": {"pure": 7.96, "with_defects": 5.64}, "with boundaries that limit free paths to 20 nm, at 300 K": {"pure": 3.87, "with_defects": 3.09}, "with boundaries that limit free paths to 100 nm, at 300 K": {"pure": 7.84, "with_defects": 5.19}, "with boundaries that limit free paths to 1000 nm, at 300 K": {"pure": 13.8, "with_defects": 7.49}}, "below_which_half_of_the_heat_is_carried_by_relaxation_times_at_300_K": {"frequency_THz": {"pure": 1.2}, "free_path_nm": {"pure": 190}}, "mean_scattering_rates_of_phonons_at_300_K_per_ns": {"0.5 THz": {"by_the_defects": 0.67, "by_their_bonds_alone": 0.67, "in_the_pure_crystal": 3.9}, "1 THz": {"by_the_defects": 46, "by_their_bonds_alone": 43, "in_the_pure_crystal": 8.0}, "1.5 THz": {"by_the_defects": 59, "by_their_bonds_alone": 60, "in_the_pure_crystal": 42}, "2 THz": {"by_the_defects": 44, "by_their_bonds_alone": 44, "in_the_pure_crystal": 100}}}, "lowest_resonance": {"frequency_THz": 1.3}, "the_guest's_neighbours": [{"to": "1 Se", "distance_Å": 1.5, "stretching_constant_eV_per_Å2": 16.6}, {"to": "1 Zn", "distance_Å": 2.03, "stretching_constant_eV_per_Å2": -0.1}, {"to": "3 Zn", "distance_Å": 3.16, "stretching_constant_eV_per_Å2": 0.2}, {"to": "3 Se", "distance_Å": 3.21, "stretching_constant_eV_per_Å2": 0.2}], "principal_stiffnesses_against_moving_that_atom_alone_eV_per_Å2": {"H": [0.4, 0.4, 17.1]}}}, "agreement": "At 300 K, 1e20 of these defects per cm³ lower the mean conductivity by 39% in r²SCAN, 43% in HSE06 and 43% in PBEsol. So the methods roughly agree on the added resistivity, whose largest value is 1.22 times the smallest. The lowest resonance is at 2.9 THz in r²SCAN, 1.4 THz in HSE06 and 1.3 THz in PBEsol.", "structure": {"host": {"cell_in_Å": {"r²SCAN": {"a": 5.667}, "HSE06": {"a": 5.701}, "PBEsol": {"a": 5.64}}, "sites_in_r²SCAN": [["Zn", "4a", 0.0, 0.0, 0.0], ["Se", "4c", 0.25, 0.25, 0.25]], "starting_structure": "a measured one from the Crystallography Open Database"}, "the_guest's_place_in_r²SCAN_as_fractions_of_the_cell": [0.361, 0.862, 0.639], "nearby_atoms_in_r²SCAN_in_Å_from_the_guest_with_x_along_a_and_y_in_the_plane_of_a_and_b": [["H", 0.0, 0.0, 0.0], ["Se", -0.85, -0.86, 0.85], ["Zn", 1.21, 1.19, -1.21], ["Zn", -2.16, 0.86, 2.16], ["Zn", 0.87, -2.17, 2.16], ["Zn", -2.16, -2.17, -0.87], ["Se", 2.25, 2.24, 0.65], ["Se", -0.65, 2.24, -2.25], ["Se", 2.25, -0.66, -2.25], ["Se", -0.62, 2.21, 3.47], ["Se", -3.47, 2.21, 0.62], ["Se", 2.21, -0.63, 3.47], ["Se", -3.47, -0.63, -2.21], ["Se", 2.22, -3.48, 0.62], ["Se", -0.62, -3.48, -2.21], ["Zn", 0.76, 3.65, 2.05], ["Zn", -2.05, 3.65, -0.76], ["Zn", -2.05, 0.76, -3.66], ["Zn", 3.66, 0.76, 2.05], ["Zn", 3.66, -2.06, -0.76], ["Zn", 0.76, -2.06, -3.66]]}, "notes": {"on all the methods": ["These values are for this defect alone, spread at random, with no clusters or precipitates. The higher concentrations may be far more than the crystal can dissolve.", "A charged defect comes with free carriers or with other defects that balance its charge, and their own scattering is left out, as is any heat that carriers conduct. For a shallow dopant, the free carriers can scatter more than the dopant does.", "The charge's pull on the ions is included only within the supercell. In 16 tests in r²SCAN, carrying it on to 11 Å by Coulomb's law typically raised the added resistivity by about 10% (from −4 to +21%), so it's probably a little low here, unless other charges screen that pull. The rates at the lowest frequencies typically rose by half, and at most nearly threefold, while some others fell. In 56 more tests it moved the lowest resonance by over 10% in about a tenth, and at most by a factor of two.", "In r²SCAN the defect has less symmetry in the small supercell than in the large one. So where HSE06 and PBEsol split neighbours or stiffnesses that are alike in r²SCAN, that's probably their small supercell's doing.", "Spin–orbit coupling is left out.", "In r²SCAN, the added resistivity at 1e20 per cm³ changes by 2% without the finest mesh of wavevectors, by relaxation times, and by 0.79% if the second neighbours' own force constants come from the strain alone.", "The pure crystal's own force constants and scattering rates were calculated once beforehand, in 722 core-hours, which the runs below leave out.", "VASP prints its BRMIX warning once in a charged cell's first, rough run, since that starts from neutral atoms' density. That one is harmless."], "on r²SCAN": ["The guest is held so loosely that it would move by 0.37 Å (root mean square) along its softest direction at 300 K, against 0.11 Å in the pure crystal. Harmonic force constants describe that poorly, so these values are rough."], "on HSE06": ["The guest is held so loosely that it would move by 0.38 Å (root mean square) along its softest direction at 300 K, against 0.11 Å in the pure crystal. Harmonic force constants describe that poorly, so these values are rough."], "on PBEsol": ["The guest is held so loosely that it would move by 0.40 Å (root mean square) along its softest direction at 300 K, against 0.12 Å in the pure crystal. Harmonic force constants describe that poorly, so these values are rough.", "Left free, it lost some of the symmetry of r²SCAN's structure in the small supercell, but gained under 1 meV by that. The single k-point lacks that symmetry too and is the likely cause, so it was relaxed again with the symmetry held, and that is the structure used."]}, "run_times": ["r²SCAN relaxation in VASP, 4 runs (65 to 217 atoms): 1,154 to 3,252 s each on 32 vCPUs (AMD EPYC, Intel Xeon).", "r²SCAN relaxation in VASP (65 atoms): 150 s on 16 vCPUs (Intel Xeon).", "r²SCAN force constants in VASP, 6 runs (65 atoms): 1,039 to 2,364 s each on 16 vCPUs (AMD EPYC, Intel Xeon).", "the change in the force constants, and the supercell's stability, 8 runs: 1 to 2 s each on 4 vCPUs (AMD EPYC, Intel Xeon).", "r²SCAN force constants in VASP, 5 runs (217 atoms): 4,750 to 8,202 s each on 32 vCPUs (AMD EPYC, Intel Xeon).", "the T-matrix, and the Boltzmann equation in phono3py, 3 runs: 370 to 402 s each on 16 vCPUs (AMD EPYC, Intel Xeon).", "the scattering's phase shifts, for any resonances, 3 runs: 73 to 91 s each on 16 vCPUs (AMD EPYC).", "HSE06 relaxation in VASP (65 atoms): 819 s on 32 vCPUs (Intel Xeon).", "HSE06 force constants in VASP, 5 runs (65 atoms): 1,309 to 2,013 s each on 32 vCPUs (AMD EPYC, Intel Xeon).", "PBEsol relaxation in VASP, 2 runs (65 atoms): 233 to 237 s each on 16 vCPUs (AMD EPYC).", "PBEsol force constants in VASP (65 atoms): 1,289 s on 16 vCPUs (AMD EPYC)."]}